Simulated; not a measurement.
{"formula": "CuFeO2", "space_group": "R-3m", "property": "refractive index and optical absorption", "method": {"name": "r²SCAN+U by independent particles, moved to HSE06's gap, without excitons, local fields, phonons or spin–orbit coupling", "program": "dft", "known_error": "We have no test on magnets, and in our tests on 54 other crystals with direct gaps over 1.2 eV, it missed the refractive index measured below the gap by 3% on average."}, "notes": ["In a magnet one shift for all transitions is crude, and those within an ion's own shell, which colour many such crystals, are missing. Its magnetic order, with its orbitals, has less symmetry than the given structure, and so adds to any difference between polarisations. Domains, or warmth, would average that part out.", "The onsets share the error of HSE06's gap. In our tests on 44 magnetic insulators of 3d metals, HSE06 missed the measured gap, mostly an edge of absorption, by 0.7 eV on average, and was usually too wide.", "The remaining notes are on the crystal's structure and ground state.", "r²SCAN binds monovalent Cu in oxides too weakly against divalent Cu and the metal, by about 0.1 eV for each Cu atom in our test against measurement. So it makes Cu₂O unstable against CuO and Cu, though the real one is stable.", "In our tests on oxides, the gap in r²SCAN with a U missed measured ones by 0.5 eV on average, and was about as often too wide as too narrow.", "r²SCAN+U can choose the wrong magnetic order, or give one to a crystal that really has none."], "caution": "Some of these results are doubtful; see the notes after them.", "structure": {"cell": {"a": 3.039, "c": 17.134}, "sites": [["Cu", "3a", 0, 0, 0], ["Fe", "3b", 0, 0, 0.5], ["O", "6c", 0, 0, 0.1066]], "relaxed_in": "r²SCAN+U (U = 2.5 eV on Fe)", "starting_structure": "a measured one from the Crystallography Open Database"}, "values": {"refractive_index_at_long_wavelengths": 2.58, "electronic_permittivity": 6.67, "refractive_index_at_589_nm": 3.52, "refractive_index_at_589_nm_by_polarisation": {"across c": 3.59, "along c": 3.36}, "birefringence_at_long_wavelengths": 0.11, "birefringence_at_589_nm": 0.871, "abbe_number": null, "onset_of_direct_absorption_at_1_per_μm_eV": 1.89, "onset_above_band_gap_eV": 0.2, "onset_of_direct_absorption_at_10_per_μm_eV": 2.08, "direct_absorption_at_589_nm_per_μm": 17, "efficiency_of_an_ideal_solar_cell_0.5_μm_thick_by_direct_absorption_percent": 21.6}, "measured": ["The measured optical gap is 1.47 eV, at an unstated temperature, taken here to be of the form with space group R-3m (quoted by Jin and Chumanov, RSC Advances, 2016).", "A measured optical gap includes the effect of vibrations, which usually narrow it, by as much as 1 eV in the widest gaps. The exciton's binding lowers it too, and only some calculations include that. It can lie above a calculated one where the gap is indirect or forbidden, or where it is read from a Tauc plot, which depends on the kind of transition that is assumed."], "ground_state": {"method": "r²SCAN+U", "program": "dft", "energy_above_hull_meV_per_atom": 12, "magnetic_order": "antiferromagnetic"}, "notes_on_the_results": {"notes": ["Every transition is moved up by 0.84 eV, which makes the least direct gap 1.88 eV, as in HSE06. The band gap in HSE06 is 1.69 eV, and without phonons nothing is absorbed between the two.", "The transition across r²SCAN+U's least direct gap is weak: its Kane energy 2|p|²/m is 0.27 eV, as a mean over polarisations (0.21 across c and 0.37 along c). The first transition at that point whose mean Kane energy is 1 eV or more lies 2.60 eV higher.", "Some polarisation reaches 1 per μm at 1.88 eV, and at 2.04 eV all of them do, a spread of 0.16 eV. By axis, it is first reached at 1.90 eV across c and 1.89 eV along c.", "Up to 9 eV, the mean ε₂, smoothed, has 6 peaks, of which the lowest in energy and the most prominent are 4.0 at 2.2 eV, 5.5 at 3.4 eV, 7.2 at 4.6 eV and 7.6 at 5.6 eV.", "Light of 589 nm lies above the direct gap, so the index there is the real part of a complex one, which we haven't tested and which can change fast with the wavelength. The mean index doesn't rise from 656 nm to 486, where it is 3.12 and 3.05, so it has no Abbe number.", "Sunlight (AM1.5G) offers 22.7 mA/cm² above the band gap of 1.69 eV, of which a film 500 nm thick on a mirror, with no reflection at its front, absorbs 16.9. With only the radiative loss of a perfect absorber with that gap, a film's efficiency would be 21.6%.", "The order of its spins splits polarisations that the given structure makes alike, so the spread of the onsets is unsure, and the birefringence may owe something to that order.", "The remaining notes are on the crystal's structure and ground state.", "In its magnetic order, a distortion strains the crystal by up to 0.2%, which is averaged out in the structure that is given."]}, "run_times": {"this_property": ["HSE06 single point with band energies (16 atoms, 48 k-points, bands at 5 k-points, spin-polarised): 33 min on 16 vCPUs (AMD EPYC).", "r²SCAN+U single point with independent-particle optics, 2 runs (16 atoms, 256 k-points, spin-polarised): 22 s (1 k-point for the optics, 41 empty bands) and 23 min (63 empty bands) on 16 vCPUs.", "Together these used 15 vCPU-hours."]}}